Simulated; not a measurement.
{"formula": "ScS", "space_group": "Fm-3m", "property": "pair of antisites", "of": {"defect": "S and Sc on each other's sites", "charge": 0}, "method": {"name": "r²SCAN supercell, relaxed in a fixed cell", "program": "dft", "known_error": "It wasn't checked against measurement; in seven tests a larger cell changed it by up to 0.34 eV, and may change it by more where the two atoms aren't neighbours or leave their sites."}, "notes": ["Two nearby atoms of unlike elements, from among S and Sc, were exchanged in a supercell of 54 atoms that repeats every 11.0 Å, and all atoms were relaxed in the fixed cell.", "The remaining notes are on the crystal's structure and ground state.", "A real form can lie above another if it is made at high pressure or temperature. DFT can also misrank two forms, as r²SCAN puts rutile above anatase, and hcp Co above bcc."], "caution": "The crystal's structure or ground state is in some doubt; see the notes after the results.", "values": {"energy_to_exchange_two_nearby_atoms_eV": 9.65}, "structure": {"cell": {"a": 5.209}, "sites": [["Sc", "4a", 0, 0, 0], ["S", "4b", 0.5, 0.5, 0.5]], "relaxed_in": "r²SCAN", "starting_structure": "a calculated one from the Materials Project"}, "ground_state": {"method": "r²SCAN", "program": "dft", "energy_above_hull_meV_per_atom": 16, "magnetic_order": "none"}, "notes_on_the_results": {"notes": ["The cheapest pair that stays exchanged is S–Sc (4.51 Å), whose exchange takes 9.65 eV.", "The mean distance to the atoms that were nearest to each site goes from 2.60 to 2.94 Å with Sc on S's site (6 Sc, which end at 2.62 to 3.25 Å) and from 2.60 to 3.04 Å with S on Sc's site (6 S, which end at 2.66 to 3.43 Å). The distances that shorten by 0.4 Å or more, to under 3.6 Å, are 3 S–Sc from 3.68 to 2.48 Å, 4 Sc–Sc from 3.68 to 3.26 Å, 3 S–Sc from 3.68 to 2.69 Å, 6 S–S from 3.68 to 3.27 Å and 1 S–S from 4.51 to 3.46 Å. Besides, 1 S and 1 Sc move by 1.1 to 1.2 Å.", "The exchanged atoms' moments: Sc +0.7 μB, against +0.0 on its own site. Each is counted in a sphere whose size follows the atom's shortest bond, so part of a change can come from that. It has a moment of 2.55 μB.", "A learned potential (PET-OMat) gave DFT its first guess. It also pushed the atoms around this pair to look for other minima, and the lowest that it reached in that way led DFT to the form that counts. Also relaxed: S–Sc (4.51 Å) from its first guess, 0.19 eV higher. S–Sc (2.60 Å) doesn't count, since on relaxing one of the two atoms goes back to its own site.", "The remaining notes are on the crystal's structure and ground state.", "The crystal lies 16 meV per atom above another structure of this formula, one built by analogy with a form of ScTe, in space group P6_3/mmc."]}, "run_times": {"this_property": ["The learned potential PET-OMat, relaxations of a supercell with an antisite pair, 2 runs (54 atoms, 1 defect position): 23 to 38 s each on 16 vCPUs (AMD EPYC).", "r²SCAN relaxation in a fixed cell, 6 runs (54 atoms, 16 k-points): from 25 s (5 steps) to 91 s (spin-polarised, 5 steps) on 16 vCPUs, summing to 4.8 min.", "r²SCAN single point, 7 runs (54 atoms, spin-polarised): from 26 s (16 k-points) to 6.9 min (6×6×6 k-mesh) on 16 vCPUs, summing to 12 min.", "r²SCAN single point, 2 runs (2 atoms): 3 s (432 k-points) and 4 s (18×18×18 k-mesh) on 4 vCPUs (AMD EPYC).", "Together these used 4.8 vCPU-hours.", "Its runs, timed or not, include those on the perfect crystal."]}}